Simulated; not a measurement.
{"formula": "SrGa2Te4", "space_group": "Cccm", "property": "spin–orbit splittings at the band edges", "method": {"name": "r²SCAN with spin–orbit coupling", "program": "dft", "known_error": "In our tests on 11 semiconductors with no atom heavier than tellurium, r²SCAN's split-off energies were typically 5% under the measured ones (in Carrier and Wei, arXiv:cond-mat/0403409), while its gaps are usually too narrow, and its spin splittings have had only one test against measurement (Sakano et al., arXiv:1205.3005)."}, "notes": ["The bands, and so the gap, were made self-consistent with spin–orbit coupling, with no atom moved.", "The crystal has an inversion, which with time reversal keeps every level twofold, so no band's spins are split.", "Coordinates of k are in the reciprocal axes of the conventional cell.", "The remaining notes are on the crystal's structure and ground state.", "Without spin–orbit coupling, a narrow gap in r²SCAN+rVV10 of a compound of Sb, Te, Hg or Tl can be too wide as well as too narrow.", "With spin–orbit coupling a gap in r²SCAN+rVV10 is usually too narrow, so it needn't be nearer the real one than the gap without."], "caution": "The crystal's structure or ground state is in some doubt; see the notes after the results.", "structure": {"cell": {"a": 6.727, "b": 11.659, "c": 11.711}, "sites": [["Sr", "4a", 0, 0, 0.25], ["Ga", "8l", 0.0012, 0.2582, 0], ["Te", "8k", 0.25, 0.25, 0.1739], ["Te", "8l", 0.2377, 0.9236, 0]], "relaxed_in": "r²SCAN+rVV10", "starting_structure": "a measured one from the Crystallography Open Database"}, "values": {"r²SCAN_gap_without_the_coupling_eV": 0.7, "r²SCAN_gap_with_the_coupling_eV": 0.52, "valence_top_at": "Γ", "conduction_bottom_at": "zone-boundary point k = (0, 1, 0)", "valence_spin_splitting_meV": 0, "valence_spin_splitting_coefficient_α_eV_Å": 0, "conduction_spin_splitting_meV": 0, "conduction_spin_splitting_coefficient_α_eV_Å": 0}, "measured": ["Measured on SrGa2Te4 (I4/mcm): band gap 0.93 eV (powder, 295 K, diffuse reflectance)."], "ground_state": {"method": "r²SCAN+rVV10", "program": "dft", "energy_above_hull_meV_per_atom": 0, "magnetic_order": "none"}, "notes_on_the_results": {"notes": ["Without the coupling, neither edge is a threefold level that lies clear of the other bands, so no split-off energy is given.", "The remaining notes are on the crystal's structure and ground state.", "Learned potentials relaxed some other structures of this formula and put them higher, and DFT didn't calculate them, so one may still be lower."]}, "run_times": {"this_property": ["r²SCAN single point, 2 runs (14 atoms): 12 s (24 k-points) and 21 s (108 k-points) on 4 vCPUs (AMD EPYC).", "r²SCAN single point with band energies (14 atoms, 48 k-points, bands at 56 k-points): 12 s on 16 vCPUs (AMD EPYC).", "r²SCAN single point with band energies (14 atoms, 48 k-points, bands at 21 k-points): 25 s on 4 vCPUs (AMD EPYC).", "r²SCAN+SOC single point with band energies (14 atoms, 32 k-points, with a search for the band edges over many further k-points): 21 s on 16 vCPUs (AMD EPYC).", "Together these used 13 vCPU-minutes."]}}